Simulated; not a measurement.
{"formula": "MnF4", "space_group": "P2_1/c", "property": "magnetic ground state among collinear orders", "method": {"name": "r²SCAN+U+rVV10 (U = 1.7 eV on Mn)", "program": "dft", "known_error": "On oxides and halides with a U in our tests, it told rightly whether a magnet has a net moment or is an antiferromagnet in 158 of 184, missed measured ordered moments by 0.3 μB on average, and gave an order to 10 of 11 that really have none. Its competing phases and elements may have used one too. Put on one zero, their energies agreed within 0.13 meV per atom in nine of ten, but about one magnetic run in fifty ended in another state."}, "notes": ["The moments are spins alone, and a site's is that within a sphere whose radius is about 0.4 of its atom's shortest bond.", "A label such as F3 counts that element's sites, in the structure's order.", "In our tests on five chlorides and bromides, the gap in r²SCAN with a U was up to 1.5 eV too narrow. We have tested no fluoride, whose gap may be several eV too narrow."], "caution": "Some of these results are doubtful; see the notes after them.", "values": {"magnetic_order": "antiferromagnetic", "kind_of_order_is_decided_in_this_method": true, "net_moment_μB_per_formula_unit": 0.0, "site_moments_μB": {"Mn": [2.35, -2.35], "F3": [0.06, -0.06], "F4": [0.07, -0.07]}, "list_of_orders": [{"order": "the ground state's order (spins opposed in none of the Mn–Mn pairs at 2.95 Å, all at 3.54 Å and all at 4.39 Å)", "energy_meV_per_magnetic_atom": -1.7}, {"order": "spins opposed in none of the Mn–Mn pairs at 2.95 Å, all at 3.54 Å and none at 4.39 Å", "energy_meV_per_magnetic_atom": -1.4}, {"order": "spins opposed in all of the Mn–Mn pairs at 2.95 Å, all at 3.54 Å and all at 4.39 Å", "energy_meV_per_magnetic_atom": -1.0}, {"order": "spins opposed in all of the Mn–Mn pairs at 2.95 Å, all at 3.54 Å and none at 4.39 Å", "energy_meV_per_magnetic_atom": -0.8}, {"order": "parallel spins", "energy_meV_per_magnetic_atom": 0}]}, "structure": {"cell": {"a": 5.308, "b": 4.704, "c": 9.39, "beta": 93.54}, "sites": [["Mn", "4e", 0.1422, 0.0254, 0.3706], ["F", "4e", 0.0613, 0.207, 0.2003], ["F", "4e", 0.163, 0.6566, 0.0463], ["F", "4e", 0.2988, 0.1838, 0.9391], ["F", "4e", 0.402, 0.6344, 0.8087]], "relaxed_in": "r²SCAN+U+rVV10 (U = 1.7 eV on Mn)", "starting_structure": "a guess, made by putting other elements into another crystal's structure, and relaxing or resizing it with learned potentials"}, "ground_state": {"method": "r²SCAN+U+rVV10", "program": "dft", "energy_above_hull_meV_per_atom": 17}, "notes_on_the_results": {"notes": ["By their coarse meshes of k-points, the list's energies can be several meV off.", "The crystal's relaxation moved far from the starting structure.", "The crystal lies 17 meV per atom above another structure of this formula, one from the Materials Project in space group I4_1/a.", "Spins are parallel out to 2.95 Å, and opposed in all of the Mn–Mn pairs at 3.54 Å and in all at 4.39 Å.", "This is the lowest state found from 14 collinear starts. The list's distances and energies, per Mn, are from rougher runs with fewer k-points, on the structure relaxed from parallel spins. With the two compared states relaxed and with the full k-points, this state lies 1.8 meV per Mn below parallel spins. The list leaves out further states, from −0.8 up."]}}